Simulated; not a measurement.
{"formula": "InAl(BO3)2", "space_group": "R-3", "property": "band gap", "method": {"name": "HSE06, without phonons or spin–orbit coupling, but for the values that name the coupling", "program": "dft"}, "notes": ["Coordinates of k are in the reciprocal axes of the conventional cell."], "values": {"band_gap_eV": 6.0, "gap_type": "indirect", "valence_top_at": "zone-boundary point k = (0.5, 0, 0.5)", "conduction_bottom_at": "Γ", "least_direct_gap_eV": 6.06, "least_direct_gap_at": "Γ", "band_gap_with_spin_orbit_eV": 6.01}, "structure": {"cell": {"a": 4.647, "c": 14.637}, "sites": [["In", "3a", 0, 0, 0], ["Al", "3b", 0, 0, 0.5], ["B", "6c", 0, 0, 0.2421], ["O", "18f", 0.0233, 0.387, 0.9103]], "relaxed_in": "r²SCAN", "starting_structure": "a calculated one, made by putting other elements into a structure from the Materials Project or the Crystallography Open Database and relaxing it with the learned potential PET-OMat"}, "ground_state": {"method": "r²SCAN", "program": "dft", "energy_above_hull_meV_per_atom": 0, "band_gap_eV": 4.83, "magnetic_order": "none"}, "notes_on_the_results": {"notes": ["The gap with spin–orbit coupling is HSE06's, plus the 0.01 eV that the coupling adds to the gap in r²SCAN on this structure."], "on_the_method": {"known_error": "In our tests on crystals other than halides to which it gave 4 to 6 eV, HSE06 missed 14 measured band gaps by 0.4 eV on average, nearly always too narrow, and 28 edges of absorption by as much, either way."}}, "run_times": {"this_property": ["HSE06 single point (10 atoms, 4×4×4 k-mesh): 7 s on 16 vCPUs (AMD EPYC).", "r²SCAN+SOC single point with band energies (10 atoms, 100 k-points, with a search for the band edges over many further k-points): 6 s on 16 vCPUs (AMD EPYC).", "Together these used 3.5 vCPU-minutes.", "Of these, the runs added for a study of the band edges with spin–orbit coupling (methods run: r²SCAN+SOC) used 96 vCPU-seconds.", "A calculation may also rest on runs that weren't added for it."]}}